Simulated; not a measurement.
{"formula": "SnO2", "space_group": "P4_2/mnm", "property": "phonon-limited carrier mobility", "of": {"carriers": "holes"}, "method": {"name": "Iterated Boltzmann equation with all phonons and electron–phonon matrix elements in PBEsol at the structure given, dipoles and quadrupoles included, on bands that our own script fitted to HSE06's, without spin–orbit coupling", "program": "ABINIT 10.8.3, and our DFT code for HSE06's bands", "known_error": "It leaves out defects, dopants, polarons and two-phonon scattering, and in our tests ten mobilities of crystals without oxygen came out 0.7 to 3.2 times those measured, and those of KTaO₃'s and anatase's electrons, which lie in bands of d states, five and eight times."}, "notes": ["The conductivity mass is the harmonic mean over three axes.", "Values without an axis are means over directions.", "The acoustic phonons' share is that of the resistivity's mean over directions, on the coarser mesh of wavevectors.", "The remaining notes are on the crystal's structure and ground state.", "The gap of an oxide of Zn, Cd, In or tetravalent Sn in r²SCAN is often half the real one."], "caution": "Some of these results are doubtful; see the notes after them.", "values": {"drift_mobility_300K_cm2_per_V_s": 20, "drift_mobility_by_axis_300K_cm2_per_V_s": {"a": 20, "c": 20}, "weighted_mobility_300K_cm2_per_V_s": 36, "diffusion_coefficient_300K_cm2_per_s": 0.52, "momentum_relaxation_time_300K_fs": 18, "acoustic_branches_share_of_resistance_to_nearest_5_percent": 5, "conductivity_mass_300K_in_electron_masses": 1.6, "conductivity_mass_by_axis_300K_in_electron_masses": {"a": 1.4, "c": 1.9}, "density_of_states_mass_of_all_valleys_300K_in_electron_masses": 1.5, "effective_density_of_states_300K_1e19_per_cm3": 4.5, "modelled_seebeck_coefficient_at_1e18_per_cm3_300K_microvolt_per_K": 490, "modelled_highest_power_factor_300K_microwatt_per_cm_K2": 3.9, "electronic_permittivity": 4.0, "static_permittivity": 11.9, "highest_phonon_energy_meV": 92}, "structure": {"cell": {"a": 4.76, "c": 3.201}, "sites": [["Sn", "2a", 0, 0, 0], ["O", "4f", 0.3059, 0.3059, 0]], "relaxed_in": "r²SCAN", "starting_structure": "a measured one from the Crystallography Open Database"}, "measured": ["The measured static permittivity is 9.58, along c, from infrared spectra, on a single crystal (quoted by Wang et al., arXiv:2401.12158, 2024).", "The measured static permittivity is 13.5, in the basal plane, from infrared spectra, on a single crystal (quoted by Wang et al., arXiv:2401.12158, 2024).", "The measured electronic permittivity is 4.17, along c, on a single crystal (quoted by Wang et al., arXiv:2401.12158, 2024).", "The measured electronic permittivity is 3.79, in the basal plane, on a single crystal (quoted by Wang et al., arXiv:2401.12158, 2024).", "A static permittivity can change greatly with temperature where a phonon is soft."], "ground_state": {"method": "r²SCAN", "program": "our DFT code", "energy_above_hull_meV_per_atom": 0, "magnetic_order": "none"}, "notes_on_the_results": {"notes": ["The holes lie in one valley at Γ. The band's next maximum is 0.51 eV further from the gap, in two valleys at R.", "The permittivities are PBEsol's, with its gap widened by 1.92 eV, as much as HSE06 widens it between PBEsol's edges. 1/ε∞ − 1/ε₀, together with the polar phonons' energy, sets how strongly those of long wavelength scatter. At shorter wavelengths the scattering keeps more of PBEsol's own screening.", "The Seebeck coefficient and the power factor are from a model with these carriers alone, in which the conductivity is a power of the energy, fitted to the Boltzmann equation's solution. The power factor is the highest within the doping that the model covers, at about 5 × 10¹⁹ per cm³. The model leaves out scattering by dopants, screening by their carriers, and phonon drag. In our tests on 19 samples of seven crystals, within the doping that it covers, it gave 0.3 to 1.4 times the measured Seebeck coefficients, and typically 0.8 times. It gave 1.2 to 6 times four measured power factors. With a third as many wavevectors the power factor is 15% higher.", "With PBEsol's own bands (conductivity mass 1.6 mₑ) and electronic permittivity (4.8), the mobility would be about the same. With a third as many wavevectors for the carriers, the mobility is 10% higher, so a finer mesh would probably lower it further."]}, "run_times": {"this_property": ["ABINIT, PBEsol search for band valleys with its ground state (6 atoms): 2.1 min on 32 vCPUs (Intel Xeon).", "ABINIT, PBEsol DFPT electron–phonon coupling with its ground state and iterative Boltzmann mobilities (6 atoms, 80-point q-mesh, k-meshes up to 26×26×34 near the band edge): 75 min on 60 vCPUs (AMD EPYC)."]}}